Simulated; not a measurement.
{"material": "amorphous Al₄₆Zr₃₀Si₁₅Hf₉ oxide", "nominal_atomic_percent": {"Al": 16.61, "Hf": 3.25, "O": 63.9, "Si": 5.42, "Zr": 10.83}, "how_its_cells_were_made": "The learned potential PET-MAD-S 1.6 cooled 6 melts of about 97 atoms (starting temperature 3100 to 4400 K) at 69 to 97 K/ps, with its pressure corrected to DFT's, to 45% of their starting temperature, and then to 300 K in a few ps. VASP, in r²SCAN+rVV10 without spin, then relaxed each glass's atoms and volume at 0 K. Springs kept the hot anions from pairing. So fast a quench leaves more disorder than a real glass has, and the composition may really crystallise or unmix.", "cell": "Number 3 of 6. One cell's values scatter about the glass's.", "atoms_in_the_cell": {"Al": 16, "Hf": 3, "O": 62, "Si": 5, "Zr": 11}, "structure": {"method": "A learned potential's quench, last relaxed in r²SCAN+rVV10 by our DFT code.", "cubic_cell_side_angstrom": 10.462, "positions_angstrom": {"Al": [[1.68, 6.58, 3.68], [0.66, 9.1, 0.37], [9.93, 1.28, 4.52], [1.25, 9.06, 4.83], [3.98, 0.05, 4.11], [7.5, 9.22, 6.03], [8.86, 8.63, 8.75], [6.41, 8.25, 3.42], [0.69, 0.63, 9.1], [7.93, 5.66, 4.27], [3.41, 7.29, 9.03], [0.3, 3.24, 10.37], [7.53, 2.92, 3.16], [1.99, 9.06, 7.59], [9.9, 7.33, 6.62], [10.06, 5.38, 8.41]], "Hf": [[9.28, 8.75, 2.94], [9.43, 6.0, 1.25], [6.22, 8.4, 0.51]], "O": [[7.26, 6.66, 0.08], [0.86, 8.39, 6.47], [9.09, 4.13, 7.59], [6.56, 2.79, 6.85], [1.49, 5.01, 4.61], [6.93, 1.95, 9.27], [6.68, 4.47, 3.55], [1.88, 3.39, 0.65], [9.11, 6.1, 5.61], [7.82, 8.92, 4.39], [4.06, 5.57, 5.12], [6.25, 4.51, 9.26], [1.8, 0.31, 10.44], [2.41, 0.05, 4.99], [6.7, 2.32, 1.65], [8.41, 0.83, 0.47], [4.68, 1.1, 5.4], [10.27, 10.06, 4.43], [10.24, 2.13, 9.1], [6.1, 8.41, 6.7], [1.55, 3.06, 6.61], [3.42, 4.05, 2.59], [7.27, 9.14, 9.23], [4.17, 8.93, 1.13], [0.72, 2.48, 4.19], [4.87, 8.24, 9.28], [5.0, 9.1, 4.17], [8.53, 6.69, 2.91], [6.83, 1.9, 4.37], [9.77, 7.91, 0.85], [7.36, 9.07, 2.01], [8.87, 8.82, 6.96], [10.15, 9.68, 9.37], [9.37, 1.97, 6.07], [8.83, 1.43, 3.11], [2.62, 7.82, 4.76], [10.38, 4.9, 10.02], [8.1, 4.47, 0.91], [4.33, 1.06, 8.11], [5.75, 0.17, 0.22], [0.37, 7.77, 3.81], [5.45, 4.89, 1.17], [1.57, 0.34, 7.65], [3.35, 6.51, 0.16], [3.69, 9.17, 7.05], [6.28, 6.77, 4.54], [6.94, 0.37, 6.61], [3.62, 0.86, 2.61], [4.37, 2.43, 10.42], [3.54, 6.59, 7.43], [0.77, 5.55, 7.1], [10.26, 2.52, 1.42], [4.05, 3.22, 6.63], [1.97, 8.28, 9.14], [0.65, 5.46, 2.26], [1.76, 8.36, 1.48], [9.49, 7.0, 8.41], [10.31, 10.21, 1.73], [8.94, 4.03, 4.09], [3.45, 4.35, 8.81], [3.17, 6.63, 2.66], [5.64, 7.2, 2.16]], "Si": [[6.88, 1.39, 0.37], [6.2, 1.61, 5.74], [6.77, 5.1, 0.21], [3.17, 7.65, 1.39], [9.46, 1.13, 1.65]], "Zr": [[4.43, 7.56, 5.7], [3.64, 4.3, 0.38], [5.01, 5.49, 3.19], [5.09, 3.03, 8.44], [2.87, 1.48, 6.52], [1.47, 3.67, 2.75], [2.81, 4.83, 6.61], [3.71, 0.59, 0.74], [8.42, 2.33, 7.78], [5.46, 9.73, 8.11], [10.29, 4.08, 5.64]]}}, "density": {"method": "The volume that VASP's r²SCAN+rVV10 gave after the learned potential's quench.", "known_error": "It was 4% from the measured density (root mean square) in 45 oxide glasses and dense films.", "g_per_cm3": 4.5}, "thermal_conductivity": {"method": "Calculated by the harmonic theory of Allen and Feldman, in r²SCAN+rVV10 without spin, by our plane-wave PAW DFT code. That relaxed the cell's atoms again at its volume, to 0.003 eV/Å, and found its force constants by perturbation theory, at 500 eV and Γ. They were interpolated to 4×4×4 wavevectors, with the long-ranged forces of the Born charges. A mode's diffusivity sums its couplings to the others by the heat flux, and we gave that sum's delta function a Gaussian's standard deviation of 1.4 meV, which is four spacings of the lower half of the modes. The modes have Bose–Einstein statistics, and the structure is frozen at every temperature. Anharmonicity, the long free paths of sound waves, any electrons' heat and a film's interfaces are left out.", "known_error": "It usually reads low, and it failed its check on films. For about 55 bulk oxide glasses at room temperature, it gave a median 0.8 of the measured value, and 0.65 to 1.1 for eight in ten. About a quarter of those were measured as diffusivities, which we multiplied by our own heat capacities. For 19 oxide and nitride films the median was 0.8 too, but that range was 0.5 to 1.6, and it predicted the changes between one laboratory's films no better than assuming none. In–Zn and In–Ga–Zn oxides read 0.45 to 0.75, and no oxide of Hf or Zr could be checked. Other temperatures are nearly unchecked, and the cold values can be much lower still, as Si₃N₄'s was at 100 K.", "at_300_k_w_per_m_k": 1.03, "along_x_y_and_z_at_300_k_w_per_m_k": [0.998, 1.02, 1.08], "by_temperature_w_per_m_k": {"100 K": 0.452, "150 K": 0.669, "200 K": 0.831, "250 K": 0.948, "300 K": 1.03, "400 K": 1.14, "500 K": 1.2, "600 K": 1.24}}, "dielectric_response": {"method": "Perturbation theory in r²SCAN+rVV10 by our DFT code, on a shifted 2×2×2 mesh, with the ions' part from the harmonic modes at Γ. One soft mode can dominate that part in a cell.", "known_error": "These weren't themselves checked against measurements. In 356 oxide cells both constants were a median 2% above those of a method in VASP, whose static constant erred by about 25% against measured oxides. That one was 1.6 to 1.8 times too high for five of nine films with much La or Zr, and only 0.4 to 0.6 of the four highest measured constants, those of Nb₂O₅, SrTa₂O₆, LaLuO₃ and a bismuth borate.", "electronic_dielectric_constant": 3.51, "static_dielectric_constant": 13.3, "mean_born_charges_e": {"Al": 2.95, "Hf": 4.83, "O": -2.11, "Si": 3.39, "Zr": 4.74}}, "run_times": ["r²SCAN+rVV10 relaxation, perturbation theory with a field and Allen–Feldman sums in our DFT code (97 atoms): 434 s on 16 vCPUs (AMD EPYC)."]}